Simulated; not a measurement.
{"formula": "TiS3", "space_group": "P2_1/m", "property": "point defect", "of": {"defect": "O on S's site", "site": ["S", "2e", 0.7381, 0.25, 0.4498]}, "method": {"name": "HSE06 supercell at one k-point, with the atoms held where r²SCAN+rVV10 left them after a search in PBEsol, and corrected for its size", "program": "VASP 6.6.1, with our DFT code for the band gap and the permittivities, and pydefect 0.10.1 for the correction", "known_error": "This sort of defect wasn't checked systematically, but donors' levels deeper than 0.1 eV were 0.3 eV from measured ones on average, and anion vacancies' 0.5 eV."}, "notes": ["VASP then ran HSE06 on one of the defect's structures and on the perfect cell, with the atoms held. Those are the states that were stable in r²SCAN or might become so, and the hybrid hasn't tested any other charge. The valence-band top is the perfect cell's highest level, moved by r²SCAN's step from its k-point to the true top, and the gap of 1.1 eV is HSE06's by our DFT code.", "An electron that might trap itself beside it wasn't sought. Only the nearest neighbours are listed, so longer bonds may be left out."], "caution": "Some of these results are doubtful; see the notes after them.", "structure": {"cell": {"a": 4.996, "b": 3.403, "c": 8.818, "beta": 97.44}, "sites": [["Ti", "2e", 0.2155, 0.25, 0.3476], ["S", "2e", 0.0293, 0.25, 0.822], ["S", "2e", 0.6227, 0.25, 0.8254], ["S", "2e", 0.7381, 0.25, 0.4498]], "relaxed_in": "r²SCAN+rVV10", "starting_structure": "a measured one from the Crystallography Open Database"}, "values": {"host_band_gap_eV": 1.09, "stable_charges": [0], "transition_levels": []}, "ground_state": {"method": "r²SCAN+rVV10", "program": "our DFT code", "energy_above_hull_meV_per_atom": 0, "magnetic_order": "none"}, "notes_on_the_results": {"notes": ["Charges from +2 to −2 were calculated, in a supercell of 48 atoms whose images lie 9.6 Å apart. There, at one mean-value k-point, away from Γ, VASP relaxed 17 defect structures with PBEsol, and then, with r²SCAN+rVV10, the best at each charge that the defect held. A relaxation stops, often at its first step in the second functional, once it is predicted to gain under 4 meV more in the first or 8 meV in the second, and that gain is counted. One that runs out of steps may have up to 50 meV left. The size correction (after Kumagai and Oba) uses a static permittivity of 7 to 21 by axis, from our DFT code's perturbation theory with r²SCAN. That functional gives this crystal a direct gap of only 0.52 eV, so the permittivity is a rough one, from a coarse k-mesh that avoids the points of high symmetry. Of three sites it is on the one that is lowest at a charge of 0, by 0.07 and 0.09 eV in PBEsol. Its other charges were started only there, and on another site its levels may differ.", "The defect is neutral at every Fermi level, with no level found in the gap. No positive state was found to be stable in the gap. No negative state was found to be stable in the gap.", "Counting from the valence-band top, the study from r²SCAN+rVV10's energies, in the same gap, has no level in the gap.", "At a charge of 0, it has 3 Ti at 1.97 to 2.37 Å, where S had 4 Ti at 2.46 to 2.66 Å, and lies 0.6 Å off the site.", "The remaining notes are on the crystal's structure and ground state.", "Learned potentials relaxed some other structures of this formula and put them higher, and DFT didn't calculate them, so one may still be lower.", "In r²SCAN+rVV10, a gap as narrow as this crystal's is often half the real one, or less."]}, "run_times": {"this_property": ["Our DFT code, r²SCAN single point, 2 runs (8 atoms): 4 s (72 k-points) and 7 s (288 k-points) on 4 vCPUs.", "Our DFT code, r²SCAN single point with band energies, 4 runs (8 atoms, 150 k-points): from 5 s (bands at 4 k-points) to 11 s (bands at 244 k-points) on 4 vCPUs, summing to 31 s.", "Our DFT code, HSE06 single point with band energies (8 atoms, 120 k-points, bands at 2 k-points): 48 s on 16 vCPUs (AMD EPYC).", "Our DFT code, r²SCAN DFPT permittivity and Born charges with their ground state (8 atoms, 70 k-points): 3.3 min on 4 vCPUs (Intel Xeon 6975P-C).", "Our DFT code, r²SCAN DFPT Γ-point phonons with their ground state (8 atoms, 70 k-points): 9.9 min on 4 vCPUs (Intel Xeon 6975P-C).", "pydefect, finite-size charge corrections, 14 runs: 2 to 3 s each on 4 vCPUs (AMD EPYC), summing to 32 s.", "Its runs, timed or not, include those on the perfect crystal, and the semilocal search for the defect's structures."]}}